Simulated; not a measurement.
{"formula": "La2Cu4Zn3In", "space_group": "P-4m2", "property": "Bader charges", "method": {"name": "r²SCAN, with Bader's analysis of the density", "program": "our DFT code", "known_error": "In our tests on over 100 crystals, our DFT code's and VASP's mean charges of an element differed by 0.01 e in the median, and by about 0.3 e at most, in perchlorates, where our DFT code's match a calculation with all the electrons."}, "notes": ["Sites are numbered by element in the order of the structure's list, and are given only where an element's atoms differ by 0.05 e or more.", "A Bader charge is not an oxidation state: in a salt it's usually smaller, and in an alloy it also counts how the atoms share the space.", "Our own script averages the atoms' charges, and gives any maximum of the density on a bond between two like atoms of a non-metal or metalloid to those atoms.", "Electrons between the atoms, as in an electride, count as an atom's unless the density has a maximum there."], "caution": "The crystal's structure or ground state is in some doubt; see the notes after the results.", "structure": {"cell": {"a": 4.404, "c": 9.792}, "sites": [["La", "2g", 0, 0.5, 0.2352], ["Cu", "1a", 0, 0, 0], ["Cu", "1b", 0.5, 0.5, 0], ["Cu", "2g", 0, 0.5, 0.6414], ["Zn", "1c", 0.5, 0.5, 0.5], ["Zn", "2g", 0, 0.5, 0.8882], ["In", "1d", 0, 0, 0.5]], "relaxed_in": "r²SCAN", "starting_structure": "a calculated one from the Alexandria database"}, "values": {"mean_charges_e": {"La": 1.52, "Cu": -0.55, "Zn": -0.22, "In": -0.17}, "charges_of_unlike_sites_e": {"Cu1": -0.45, "Cu2": -0.47, "Cu3": -0.64, "Zn1": -0.17, "Zn2": -0.24}, "mean_basin_volumes_Å3": {"La": 22.8, "Cu": 17.6, "Zn": 17.2, "In": 22.3}}, "ground_state": {"method": "r²SCAN", "program": "our DFT code", "energy_above_hull_meV_per_atom": 72, "magnetic_order": "none"}, "notes_on_the_results": {"notes": ["The remaining notes are on the crystal's structure and ground state.", "The crystal's relaxation moved far from the starting structure."]}, "run_times": {"this_property": ["Our DFT code, r²SCAN single point with Bader charges (10 atoms, 486 k-points): 67 s on 4 vCPUs (AMD EPYC)."]}}